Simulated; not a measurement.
{"formula": "Li2ZnSn", "space_group": "Fm-3m", "property": "phonon-limited electrical resistivity", "method": {"name": "An attempt at harmonic phonons and their coupling to the electrons by linear response in PBEsol, with spin–orbit coupling", "program": "dft", "known_error": "In our tests on 16 heavy metals it gave 0.6 to 1.3 times the measured resistivities, and typically 0.85 times."}, "notes": ["The second relaxation has no spin–orbit coupling.", "It's in PBEsol since we don't run r²SCAN's linear response with spin–orbit coupling.", "The remaining notes are on the crystal's structure and ground state.", "A real form can lie above another if it is made at high pressure or temperature. DFT can also misrank two forms, as r²SCAN puts rutile above anatase, and hcp Co above bcc."], "caution": "The crystal's structure or ground state is in some doubt; see the notes after the results.", "structure": {"cell": {"a": 6.444}, "sites": [["Li", "8c", 0.25, 0.25, 0.25], ["Zn", "4a", 0, 0, 0], ["Sn", "4b", 0.5, 0.5, 0.5]], "relaxed_in": "r²SCAN", "starting_structure": "a calculated one from the Materials Project"}, "values": {"resistivity_300K_microohm_cm": null}, "ground_state": {"method": "r²SCAN", "program": "dft", "energy_above_hull_meV_per_atom": 112, "magnetic_order": "none"}, "notes_on_the_results": {"notes": ["No value is given. In PBEsol it has an imaginary harmonic phonon, of 4.3i meV at q = (1, 0, 0) in the reciprocal axes of the cell that is given. The crystal may distort, or be held by its atoms' own motion, or the functional may be wrong. A mode this small can also come from too few k-points. Over the two modes of that frequency, Li has 46% of the atoms' mean square displacement, Zn 33% and Sn 21%. Of the mean square motion between Li and its nearest neighbours (Sn and Zn), nearly all is across the bonds. There were 2 runs, in which the phonons' mesh, the k-points and the Fermi surface's mesh stood for supercells of the following widths. At 14, 41 and 118 Å, a calculated phonon was imaginary, at 1.1i meV. At 18, 54 and 136 Å, a calculated phonon was imaginary, at 4.3i meV. For the linear response, the crystal was first relaxed again in PBEsol, where its volume is 2.4% smaller.", "The remaining notes are on the crystal's structure and ground state.", "Another structure of this formula, one from the Materials Project in space group F-43m, lies 101 meV per atom below the crystal."]}, "run_times": {"this_property": ["PBEsol single point (4 atoms, 5×5×5 k-mesh): 3 s on 4 vCPUs (Intel Xeon).", "PBEsol relaxation, 2 runs (4 atoms, 4 steps): 4 s (8×8×8 k-mesh) and 7 s (15×15×15 k-mesh) on 4 vCPUs (Intel Xeon).", "PBEsol+SOC DFPT electron–phonon coupling with its ground state, Boltzmann resistivity and Eliashberg equations, completed despite an imaginary phonon (4 atoms, 9×9×9 k-mesh, 3×3×3 q-mesh, 26×26×26 fine k- and q-mesh): 8.6 min on 60 vCPUs (Intel Xeon).", "PBEsol+SOC DFPT electron–phonon coupling with its ground state, Boltzmann resistivity and Eliashberg equations, stopped early after an imaginary phonon (4 atoms, 12×12×12 k-mesh, 4×4×4 q-mesh): 3.5 min on 60 vCPUs (Intel Xeon).", "Together these used 12 vCPU-hours."]}}